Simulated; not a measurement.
{"formula": "TiFe2Ni", "space_group": "P4/mmm", "property": "magnetocrystalline anisotropy and orbital moments", "method": {"name": "r²SCAN with spin–orbit coupling, in the projected form, by second variation, summed by tetrahedra, without the spins' canting", "program": "dft", "known_error": "On 20 ferromagnetic metals in our tests, given their measured structures and orders, it had the measured easy direction for 16 and the anisotropy constant within a factor of two for 10, but another order can reverse its sign. r²SCAN has no unique form for spins that can tilt. On 60 random magnets with small cells, in the DFT code but with smearing, older PAW data and coarser k-meshes, the spin–orbit part in its multicollinear form, which we trust less, differed from the projected form's by a median of 21%, and had the other sign for 6."}, "notes": ["The anisotropy is for 0 K, and includes the dipolar energy. We haven't tested the orbital moments against measurements.", "The remaining notes are on the crystal's structure and ground state.", "r²SCAN puts the magnetic metals Cr, Fe and Co too low in energy beside many of their compounds, so one that has been made can seem unstable, most of all where that element is among its competing phases.", "r²SCAN can give a metal moments that are too large, or that the real one lacks, and can choose the wrong order."], "structure": {"cell": {"a": 3.577, "c": 3.811}, "sites": [["Ti", "1a", 0, 0, 0], ["Fe", "2e", 0, 0.5, 0.5], ["Ni", "1c", 0.5, 0.5, 0]], "relaxed_in": "r²SCAN", "starting_structure": "a calculated one from the Alexandria database"}, "values": {"anisotropy_constant_MJ_per_m3": -0.26, "anisotropy_energy_meV_per_magnetic_atom": -0.04, "easy_plane_at_right_angles_to": "c", "direction_is_clear_of_the_k_point_error": true, "field_that_turns_it_out_of_the_plane_T": 0.72, "spin_magnetisation_T": 0.92, "orbital_moments_μB": {"spins along c": {"Ti": -0.008, "Fe": 0.055, "Ni": 0.018}, "spins along a": {"Ti": -0.016, "Fe": 0.058, "Ni": 0.022}}}, "ground_state": {"method": "r²SCAN", "program": "dft", "energy_above_hull_meV_per_atom": 116, "magnetic_order": "ferrimagnetic"}, "notes_on_the_results": {"notes": ["Spin–orbit coupling is added to the collinear state by second variation. In r²SCAN the spin moments within atomic spheres are Ti −0.74, Fe 2.46, Ni 0.18 μB. The magnetic atoms are taken to be those of Fe.", "The spins lie in the plane at right angles to c. Along c they cost 0.0399 meV per magnetic atom more, so K = −0.262 MJ/m³, to within about 0.020 from the k-points and how they are summed.", "In meV per magnetic atom, the energy along a less that along c is made of +0.022 from spin–orbit coupling in second variation with smearing, +0.003 from removing the smearing and −0.065 from the dipolar fields between the atoms (without a sample's shape). Half the change in each element's spin–orbit energy is Ti +0.006, Fe +0.035, Ni −0.019. That splits what two elements cause together equally between them, and would add up to the first part if second order were exact.", "Orbital moments are means over a site's atoms, projected on orthogonalised (Löwdin) atomic orbitals, in second variation, and positive where parallel to the atom's spin.", "As a magnet it has no easy axis, and so no magnetic hardness.", "The dipolar part is summed over the spin density of the run without spin–orbit coupling. It leaves out each atom's field on itself, taking an atom to be all the points that lie nearest to it.", "In its projected form, r²SCAN sees the spin density only along the direction that is being tested, so a tilt of the spins away from that direction has no exchange field. Symmetry lets the spins cant when they lie along some of these directions. The projected form leaves out the energy of that canting, which can exceed the whole anisotropy, and reverse its sign.", "The finest k-mesh has 6,912 points. The directions' energies are summed on it by tetrahedra, which have no smearing but converge more slowly with the k-mesh. The density, the spin and orbital moments and the elements' shares have a Gaussian smearing of 0.1 eV. The PAW data and the cutoff, of 561 eV, are the defaults of the DFT code."]}, "run_times": {"this_property": ["r²SCAN single point (4 atoms, 864 k-points, spin-polarised): 20 s on 4 vCPUs (Intel Xeon).", "NumPy and SciPy, dipolar sum over the spin density: 2 s on 4 vCPUs (Intel Xeon).", "r²SCAN single point with force-theorem magnetic anisotropy, continued from the converged state (4 atoms, 864 k-points, 6,912-point k-mesh for the non-self-consistent bands, spin-polarised): 2.3 min on 4 vCPUs (Intel Xeon).", "Together these used 11 vCPU-minutes."]}}